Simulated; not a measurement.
{"formula": "Ni2Pt5Ga", "space_group": "Pbam", "property": "altermagnetism and spin splitting", "method": {"name": "r²SCAN", "program": "dft", "known_error": "Its classing of a given order agreed with a second analysis for all 137 antiferromagnets in our tests, so it is as sure as the calculated order and structure."}, "notes": ["The values leave out spin–orbit coupling.", "The remaining notes are on the crystal's structure and ground state.", "r²SCAN can give a metal moments that are too large, or that the real one lacks, and can choose the wrong order."], "structure": {"cell": {"a": 5.42, "b": 10.656, "c": 3.904}, "sites": [["Ni", "4g", 0.2166, 0.1324, 0], ["Pt", "2b", 0, 0, 0.5], ["Pt", "4g", 0.2206, 0.3857, 0], ["Pt", "4h", 0.0412, 0.7406, 0.5], ["Ga", "2d", 0, 0.5, 0.5]], "relaxed_in": "r²SCAN", "starting_structure": "a calculated one from the Alexandria database"}, "values": {"is_altermagnet": false, "largest_spin_moment_within_a_sphere_μB": 1.01, "best_other_order_less_best_altermagnet_meV_per_magnetic_atom": -43}, "ground_state": {"method": "r²SCAN", "program": "dft", "energy_above_hull_meV_per_atom": 22, "magnetic_order": "antiferromagnetic"}, "notes_on_the_results": {"notes": ["In the calculated order, spins are opposed in all of the Ni–Ni pairs at 3.67 Å and in half at 3.69 Å. The real crystal's pattern can be another.", "It isn't an altermagnet, since a translation takes one spin's atoms to the other's, which makes the two spins' bands the same at every k-point. Of the orders that were searched, the best altermagnet lies 43 meV per Ni higher. That compares the best order of each sort on the structure and k-points of the search's rougher runs, and so leaves out what each gains by relaxing. The two oppose about the same shares of the near pairs of spins, so a list of orders by those shares may show them as one."]}}